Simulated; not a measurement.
{"formula": "CdAl2Te4", "space_group": "I-4", "property": "refractive index and optical absorption", "method": {"name": "r²SCAN+rVV10 by independent particles, moved to HSE06's gap, without excitons, local fields, phonons or spin–orbit coupling", "program": "dft", "known_error": "In our tests on 54 crystals with direct gaps over 1.2 eV, it missed the refractive index measured below the gap by 3% on average, while Abbe numbers were about a quarter too high, and absorption near the edge was often only half the measured."}, "notes": ["If p, d or f levels of Te form a band edge, spin–orbit coupling mixes them, which can shrink the spread between polarisations.", "The onsets share the error of HSE06's gap. In our tests on 150 semiconductors to which it gave 1 to 4 eV, HSE06 missed the measured gap by 0.3 eV on average, and was up to about 1 eV too narrow in ionic ones.", "The remaining notes are on the crystal's structure and ground state.", "The gap in r²SCAN+rVV10 is typically 20 to 30% too narrow, by our tests.", "With spin–orbit coupling a gap in r²SCAN+rVV10 is usually too narrow, so it needn't be nearer the real one than the gap without."], "caution": "Some of these results are doubtful; see the notes after them.", "values": {"refractive_index_at_long_wavelengths": 2.68, "electronic_permittivity": 7.2, "refractive_index_at_589_nm": 2.95, "refractive_index_at_589_nm_by_polarisation": {"across c": 2.95, "along c": 2.94}, "birefringence_at_long_wavelengths": 0.008, "birefringence_at_589_nm": 0.004, "abbe_number": null, "onset_of_direct_absorption_at_1_per_μm_eV": 2.62, "onset_above_band_gap_eV": 0.05, "onset_of_direct_absorption_at_10_per_μm_eV": 3.33, "direct_absorption_at_589_nm_per_μm": 0, "efficiency_of_an_ideal_solar_cell_0.5_μm_thick_by_direct_absorption_percent": 9.8}, "structure": {"cell": {"a": 6.193, "c": 11.782}, "sites": [["Cd", "2a", 0, 0, 0], ["Al", "2b", 0, 0, 0.5], ["Al", "2c", 0, 0.5, 0.25], ["Te", "8g", 0.2261, 0.2455, 0.6378]], "relaxed_in": "r²SCAN+rVV10", "starting_structure": "a calculated one from the Materials Project"}, "ground_state": {"method": "r²SCAN+rVV10", "program": "dft", "energy_above_hull_meV_per_atom": 0, "magnetic_order": "none"}, "notes_on_the_results": {"notes": ["Every transition is moved up by 0.36 eV, which makes the least direct gap 2.58 eV, as in HSE06. That is also its band gap.", "The transition across r²SCAN+rVV10's least direct gap, at Γ, is allowed: its Kane energy 2|p|²/m is 5.28 eV, as a mean over polarisations (7.9 across c and 0.00 along c). That is summed over the 2 transitions within about 0.03 eV of the lowest. Another strong transition lies only 0.11 eV higher, and isn't counted.", "Some polarisation reaches 1 per μm at 2.60 eV, and at 2.70 eV all of them do, a spread of 0.10 eV. By axis, it is first reached at 2.60 eV across c and 2.70 eV along c.", "Up to 10 eV, the mean ε₂, smoothed, has a peak of 14 at 5.2 eV.", "The mean index rises by 0.2805 from 656 to 486 nm, for an Abbe number of 6.9, which doesn't count, since the crystal absorbs at or near those wavelengths.", "Sunlight (AM1.5G) offers 5.3 mA/cm² above the band gap of 2.58 eV, of which a film 500 nm thick on a mirror, with no reflection at its front, absorbs 4.7. With only the radiative loss of a perfect absorber with that gap, a film's efficiency would be 9.8%.", "Spin–orbit coupling, which is left out, narrows the least direct gap by 0.30 eV, and may move the onsets by as much. A solar cell's efficiency could be far from this one."]}, "run_times": {"this_property": ["HSE06 single point with band energies (7 atoms, 4×4×4 k-mesh, bands at 2 k-points): 23 s on 16 vCPUs (AMD EPYC).", "r²SCAN+rVV10 single point with independent-particle optics, 2 runs (7 atoms, 75 k-points): 32 s (1 k-point for the optics, 15 empty bands) and 1.7 min (40 empty bands) on 4 vCPUs (AMD EPYC).", "Together these used 15 vCPU-minutes."]}}